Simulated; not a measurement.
{"series": "Exchange of Me in MMe3 with NH3, in the gas", "what_changes": "the central atom, M", "about": "These values are gathered from the members' own records, and the series may have further members that aren't given here. A pair of members is compared in the methods that have both. The methods disagree on it if two put it in opposite orders, each by more than any stated margin, and it's otherwise too close to tell if one is within that margin. Signs are counted likewise. A percentage is null where the mean size is within the margin. Agreement between methods doesn't show that they're right.", "quantities": [{"quantity": "the reaction's enthalpy at 298 K, in kJ/mol", "methods_and_checks": ["Single points, in Gaussian bases, on PBE0-D3(BJ) structures, with shared vibrational and spin–orbit terms. CCSD(T) is in a triple-zeta basis, with MP2's correction to quadruple zeta. A member may never have been made. The check that follows covers only the members that are marked as within it. On 30 measured exchange enthalpies (nearly all the mean, per ligand, of replacing all of a centre's halides, methyls or hydrides with HF or water), ωB97M-V is off by a mean of 5 kJ/mol (11%), and passes the marks that were set beforehand."], "members": [{"member": "ScMe3", "ωB97M-V": -126.7, "PBE0-D3(BJ)": -125.0, "r²SCAN-D4": -130.0, "ωB97M(2)": -131.5, "CCSD(T)": -131.2}, {"member": "YMe3", "ωB97M-V": -125.9, "PBE0-D3(BJ)": -120.9, "r²SCAN-D4": -123.7, "ωB97M(2)": -128.8, "CCSD(T)": -127.7}, {"member": "LaMe3", "ωB97M-V": -121.0, "PBE0-D3(BJ)": -115.6, "r²SCAN-D4": -119.2, "ωB97M(2)": -122.5, "CCSD(T)": -119.6}, {"member": "BMe3", "ωB97M-V": -126.6, "PBE0-D3(BJ)": -125.4, "r²SCAN-D4": -127.5, "ωB97M(2)": -129.2, "CCSD(T)": -128.4}, {"member": "AlMe3", "ωB97M-V": -101.3, "PBE0-D3(BJ)": -97.2, "r²SCAN-D4": -104.1, "ωB97M(2)": -103.0, "CCSD(T)": -104.4}, {"member": "GaMe3", "ωB97M-V": -63.7, "PBE0-D3(BJ)": -61.7, "r²SCAN-D4": -67.5, "ωB97M(2)": -66.9, "CCSD(T)": -67.1}, {"member": "InMe3", "ωB97M-V": -45.1, "PBE0-D3(BJ)": -42.9, "r²SCAN-D4": -49.5, "ωB97M(2)": -48.2, "CCSD(T)": -47.0}, {"member": "PMe3", "ωB97M-V": -22.7, "PBE0-D3(BJ)": -18.9, "r²SCAN-D4": -21.7, "ωB97M(2)": -21.8, "CCSD(T)": -20.0}, {"member": "AsMe3", "ωB97M-V": -8.1, "PBE0-D3(BJ)": -5.4, "r²SCAN-D4": -9.1, "ωB97M(2)": -8.4, "CCSD(T)": -5.5}, {"member": "SbMe3", "ωB97M-V": -16.9, "PBE0-D3(BJ)": -13.8, "r²SCAN-D4": -19.4, "ωB97M(2)": -17.5, "CCSD(T)": -15.2}, {"member": "BiMe3", "ωB97M-V": -9.9, "PBE0-D3(BJ)": -7.7, "r²SCAN-D4": -14.3, "ωB97M(2)": -11.1, "CCSD(T)": -9.0}], "agreement": {"margin": 4.0, "all methods": {"on_each_member's_sign": {"agree": 11, "disagree": 0}, "on_each_pair's_order": {"agree": 50, "disagree": 0, "too_close_to_tell": 5}}, "PBE0-D3(BJ) against ωB97M-V": {"on_each_member's_sign": {"agree": 11, "disagree": 0}, "on_each_pair's_order": {"agree": 51, "disagree": 0, "too_close_to_tell": 4}, "mean_difference": 3.04, "mean_absolute_difference_as_percent_of_the_mean_size": 4.3, "mean_absolute_difference_in_changes_between_members_as_percent_of_their_mean_size": 2.7}, "r²SCAN-D4 against ωB97M-V": {"on_each_member's_sign": {"agree": 11, "disagree": 0}, "on_each_pair's_order": {"agree": 50, "disagree": 0, "too_close_to_tell": 5}, "mean_difference": -1.65, "mean_absolute_difference_as_percent_of_the_mean_size": 3.7, "mean_absolute_difference_in_changes_between_members_as_percent_of_their_mean_size": 4.8}, "ωB97M(2) against ωB97M-V": {"on_each_member's_sign": {"agree": 11, "disagree": 0}, "on_each_pair's_order": {"agree": 51, "disagree": 0, "too_close_to_tell": 4}, "mean_difference": -1.91, "mean_absolute_difference_as_percent_of_the_mean_size": 3.0, "mean_absolute_difference_in_changes_between_members_as_percent_of_their_mean_size": 3.2}, "CCSD(T) against ωB97M-V": {"on_each_member's_sign": {"agree": 11, "disagree": 0}, "on_each_pair's_order": {"agree": 51, "disagree": 0, "too_close_to_tell": 4}, "mean_difference": -0.655, "mean_absolute_difference_as_percent_of_the_mean_size": 3.4, "mean_absolute_difference_in_changes_between_members_as_percent_of_their_mean_size": 5.1}}}, {"quantity": "the saddle point's enthalpy over the separate reactants at 298 K, in kJ/mol", "methods_and_checks": ["Single points, in Gaussian bases, on PBE0-D3(BJ) structures, with shared vibrational and spin–orbit terms. CCSD(T) is in a triple-zeta basis, with MP2's correction to quadruple zeta. A member may never have been made. The check that follows covers only the members that are marked as within it. A check on 9 measured activation energies (of β-hydride elimination from alkyls of B, Al and Ga, and of the decay of SiH4, Si2H6 and GeH4) missed its marks, as only 5 gave a saddle in PBE0. With ωB97M-V added for such saddles, 9 of the same cases give one, and ωB97M-V is off by a mean of 10 kJ/mol (6.3%), and most on Si2H6, whose saddle lies under its products. Its changes between like molecules are 83% off, and too few are clear for a verdict. Any complex of the two reactants isn't calculated here. Where a Lewis acid meets a base such as NH3 or H2O, the barrier from their complex can be higher by 100 kJ/mol or more."], "members": [{"member": "ScMe3", "note": "The saddle lies below the separate reactants, which first bind to each other.", "ωB97M-V": -57.9, "PBE0-D3(BJ)": -72.3, "r²SCAN-D4": -78.7, "ωB97M(2)": -62.8, "CCSD(T)": -68.9}, {"member": "YMe3", "note": "The saddle lies below the separate reactants, which first bind to each other.", "ωB97M-V": -61.1, "PBE0-D3(BJ)": -71.3, "r²SCAN-D4": -75.3, "ωB97M(2)": -62.6, "CCSD(T)": -64.4}, {"member": "LaMe3", "note": "The saddle lies below the separate reactants, which first bind to each other.", "ωB97M-V": -42.9, "PBE0-D3(BJ)": -49.7, "r²SCAN-D4": -50.9, "ωB97M(2)": -43.0, "CCSD(T)": -41.1}, {"member": "BMe3", "ωB97M-V": 95.1, "PBE0-D3(BJ)": 79.3, "r²SCAN-D4": 81.4, "ωB97M(2)": 97.0, "CCSD(T)": 97.0}, {"member": "AlMe3", "ωB97M-V": 17.7, "PBE0-D3(BJ)": 3.7, "r²SCAN-D4": -3.6, "ωB97M(2)": 21.1, "CCSD(T)": 19.3}, {"member": "GaMe3", "ωB97M-V": 71.9, "PBE0-D3(BJ)": 58.9, "r²SCAN-D4": 51.6, "ωB97M(2)": 72.7, "CCSD(T)": 71.9}, {"member": "InMe3", "ωB97M-V": 70.2, "PBE0-D3(BJ)": 59.0, "r²SCAN-D4": 49.6, "ωB97M(2)": 70.9, "CCSD(T)": 71.4}, {"member": "PMe3", "ωB97M-V": 284.5, "PBE0-D3(BJ)": 273.7, "r²SCAN-D4": 271.5, "ωB97M(2)": 290.0, "CCSD(T)": 289.7}, {"member": "AsMe3", "ωB97M-V": 255.9, "PBE0-D3(BJ)": 242.9, "r²SCAN-D4": 239.8, "ωB97M(2)": 261.9, "CCSD(T)": 263.4}, {"member": "SbMe3", "ωB97M-V": 193.9, "PBE0-D3(BJ)": 180.4, "r²SCAN-D4": 175.4, "ωB97M(2)": 198.9, "CCSD(T)": 199.5}, {"member": "BiMe3", "ωB97M-V": 178.1, "PBE0-D3(BJ)": 165.0, "r²SCAN-D4": 159.1, "ωB97M(2)": 182.6, "CCSD(T)": 184.1}], "agreement": {"margin": 4.0, "all methods": {"on_each_member's_sign": {"agree": 10, "disagree": 0, "too_close_to_tell": 1}, "on_each_pair's_order": {"agree": 53, "disagree": 0, "too_close_to_tell": 2}}, "PBE0-D3(BJ) against ωB97M-V": {"on_each_member's_sign": {"agree": 10, "disagree": 0, "too_close_to_tell": 1}, "on_each_pair's_order": {"agree": 53, "disagree": 0, "too_close_to_tell": 2}, "mean_difference": -12.3, "mean_absolute_difference_as_percent_of_the_mean_size": 10.2, "mean_absolute_difference_in_changes_between_members_as_percent_of_their_mean_size": 1.9}, "r²SCAN-D4 against ωB97M-V": {"on_each_member's_sign": {"agree": 10, "disagree": 0, "too_close_to_tell": 1}, "on_each_pair's_order": {"agree": 53, "disagree": 0, "too_close_to_tell": 2}, "mean_difference": -16.9, "mean_absolute_difference_as_percent_of_the_mean_size": 14.0, "mean_absolute_difference_in_changes_between_members_as_percent_of_their_mean_size": 3.3}, "ωB97M(2) against ωB97M-V": {"on_each_member's_sign": {"agree": 11, "disagree": 0}, "on_each_pair's_order": {"agree": 53, "disagree": 0, "too_close_to_tell": 2}, "mean_difference": 1.94, "mean_absolute_difference_as_percent_of_the_mean_size": 2.6, "mean_absolute_difference_in_changes_between_members_as_percent_of_their_mean_size": 2.7}, "CCSD(T) against ωB97M-V": {"on_each_member's_sign": {"agree": 11, "disagree": 0}, "on_each_pair's_order": {"agree": 53, "disagree": 0, "too_close_to_tell": 2}, "mean_difference": 1.5, "mean_absolute_difference_as_percent_of_the_mean_size": 3.4, "mean_absolute_difference_in_changes_between_members_as_percent_of_their_mean_size": 3.8}}}]}